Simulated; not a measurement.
{"formula": "SiAs4Se8", "space_group": "F-43m", "property": "vacancy", "of": {"defect": "As vacancy", "charge": 0}, "method": {"name": "r²SCAN+rVV10 supercell, relaxed in a fixed cell", "program": "dft", "known_error": "In 25 pure metals the vacancy's energy was 0.3 eV from the measured one on average and up to 1.1 eV off, and five vacancies other than O's in compounds with a gap were 0.2 to 1.1 eV too low; no alloy or metallic compound was checked, and of magnetic compounds only two oxides, whose O vacancies were 0.3 and 0.9 eV too high."}, "notes": ["It is in a supercell of 65 atoms that repeats every 10.9 Å.", "In the compound the chemical potential of As is at most its element's, and wherever it is lower, the vacancy costs less by as much.", "This functional tends to spread holes that may really be localised, with a distortion and a deep level, and no starting structure was made to localise a single one.", "Only the neutral defect was calculated, though in a crystal with a gap a charged one may cost less."], "caution": "The crystal's structure or ground state is in some doubt; see the notes after the results.", "values": {"formation_energy_with_its_atom_put_in_its_element_eV": 1.58, "the_same_with_no_atom_moved_eV": 2.61, "element_as": "grey As (space group R-3m)", "change_of_net_moment_muB": null}, "structure": {"cell": {"a": 10.911}, "sites": [["Si", "4a", 0, 0, 0], ["As", "16e", 0.3853, 0.3853, 0.3853], ["Se", "16e", 0.1207, 0.1207, 0.1207], ["Se", "16e", 0.6193, 0.6193, 0.6193]], "relaxed_in": "r²SCAN+rVV10", "starting_structure": "a calculated one from the Open Quantum Materials Database"}, "ground_state": {"method": "r²SCAN+rVV10", "program": "dft", "energy_above_hull_meV_per_atom": 49, "magnetic_order": "none"}, "notes_on_the_results": {"notes": ["Relaxing moves the nearest atoms: 6 Se by between 0.71 Å inwards and 0.42 Å outwards. The only distance that shortens by 0.4 Å or more, to under 3.6 Å, is Se–Se, from 3.68 to 2.36 Å.", "It has no moment in this cell, where both spins share an odd number of electrons equally, though a lone vacancy would have at least one unpaired. The crystal's gap in r²SCAN+rVV10 is 0.70 eV, and the vacancy leaves 1.0 holes in the valence band or near it. Electrons or holes crowd the band of so small a cell, and an estimate of that, 0.07 eV, has been taken off the energy.", "A learned potential (PET-OMat) gave DFT its first guess. It also pushed the atoms around this vacancy to look for other minima, and the lowest that it reached in that way led DFT to the form that counts. Such a search can miss a still lower one. Five further starting structures for DFT had a new bond between two of the vacancy's anions, or one anion moved into the empty site. Those gave no clearly lower form. Also relaxed: the same site from a starting structure with bonded anions, 0.08 eV higher (its largest move is Se's 0.83 Å and its shortest new contact is Se–Se at 2.35 Å); the same site from its first guess, 0.24 eV higher (its largest move is As's 0.35 Å); the same site from a starting structure with an anion in the empty site, 0.93 eV higher (its largest move is Se's 2.25 Å, its shortest new contact is Se–Se at 2.37 Å and its highest filled level lies about 0.2 eV above the valence band).", "The remaining notes are on the crystal's structure and ground state.", "At its size, the gap in r²SCAN+rVV10 is typically 20 to 40% too narrow, by our tests, and can be under half the real one."]}, "run_times": {"this_property": ["The learned potential PET-OMat, relaxations of a supercell with a vacancy (64 atoms, 1 defect position): 65 s on 16 vCPUs (AMD EPYC).", "r²SCAN+rVV10 relaxation in a fixed cell, 9 runs (3×3×3 k-mesh): from 2.4 min (64 atoms, 5 steps) to 6.2 min (64 atoms, spin-polarised, 8 steps) on 16 vCPUs, summing to 37 min.", "r²SCAN+rVV10 relaxation in a fixed cell (64 atoms, 3×3×3 k-mesh, 13 steps): 14 s on one H100 GPU.", "r²SCAN+rVV10 single point, 13 runs (64 atoms): from 54 s (45 k-points) to 3.6 min (3×3×3 k-mesh, spin-polarised) on 16 vCPUs, summing to 34 min.", "r²SCAN+rVV10 single point, 2 runs (13 atoms): 34 s (135 k-points) and 38 s (225 k-points) on 4 vCPUs (Intel Xeon 6975P-C).", "r²SCAN+rVV10 single point, 6 runs (64 atoms): from 7 s (45 k-points) to 9 s (3×3×3 k-mesh, spin-polarised) on one H100 GPU, summing to 52 s.", "Together these used 20 vCPU-hours and 66 s of an H100.", "Its runs, timed or not, include those on the perfect crystal, but not any shared ones behind its element's energy."]}}